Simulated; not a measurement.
{"formula": "CrOSe", "space_group": "C2/m", "property": "magnetic ordering temperature, exchange couplings and magnons", "method": {"name": "r²SCAN fit to collinear orders' energies, with a classical Monte Carlo", "program": "The DFT code and UppASD 6.0.2", "known_error": "On insulators in our tests, it came within a quarter of the measured ordering temperature for 8 of 17, and was mostly too high."}, "notes": ["The couplings are from the energies of collinear orders, with the relaxed crystal held. 31 runs were made, in cells of up to 24 atoms. The k-meshes have 24 to 100 points.", "The magnons are from linear spin-wave theory without anisotropy.", "The Curie–Weiss temperature is much rougher than an ordering temperature, and can have the wrong sign where couplings compete.", "A coupling's neighbours are the number of such pairs that an atom of its first site has, on average.", "With the same couplings, quantum spins S would have mean-field and Curie–Weiss temperatures (S + 1)/S times as large as these classical ones.", "For Cr, Mn, Fe and Ni, r²SCAN's couplings are about 1.2 to 2.2 times too strong (judging by Alaei et al., arXiv:2504.15764). Classical spins order too low, which partly hides that in the temperature.", "The remaining notes are on the crystal's structure and ground state.", "r²SCAN can choose the wrong magnetic order, or give one to a crystal that really has none."], "caution": "The crystal's structure or ground state is in some doubt; see the notes after the results.", "values": {"neel_temperature_K": 196, "mean_field_temperature_K": 261, "curie_weiss_temperature_K": 4.3, "model_keeps_the_order": true, "magnon_bandwidth_meV": 70, "fastest_magnon_speed_km_per_s": 13, "slowest_magnon_speed_km_per_s": 9.0, "mean_spins_with_what_they_induce_μB": {"Cr": 3.0}, "chief_couplings": [{"pair": "Cr–Cr", "distance_Å": 3.04, "neighbours": 2, "spins": "opposed", "J_meV": -4.8}, {"pair": "Cr–Cr", "distance_Å": 3.38, "neighbours": 2, "spins": "parallel", "J_meV": 9.9}, {"pair": "Cr–Cr", "distance_Å": 3.89, "neighbours": 2, "spins": "parallel", "J_meV": 8.0}, {"pair": "Cr–Cr", "distance_Å": 5.46, "neighbours": 1, "spins": "opposed", "J_meV": -6.3}, {"pair": "Cr–Cr", "distance_Å": 5.68, "neighbours": 2, "spins": "opposed", "J_meV": -0.33}, {"pair": "Cr–Cr", "distance_Å": 6.43, "neighbours": 2, "spins": "opposed", "J_meV": -7.9}, {"pair": "Cr–Cr", "distance_Å": 6.54, "neighbours": 1, "spins": "opposed", "J_meV": -1.9}, {"pair": "Cr–Cr", "distance_Å": 6.76, "neighbours": 2, "spins": "parallel", "J_meV": -1.4}, {"pair": "Cr–Cr", "distance_Å": 7.36, "neighbours": 2, "spins": "opposed", "J_meV": 0.6}, {"pair": "Cr–Cr", "distance_Å": 7.47, "neighbours": 4, "spins": "parallel", "J_meV": 0.34}]}, "structure": {"cell": {"a": 14.544, "b": 3.382, "c": 3.894, "beta": 102.95}, "sites": [["Cr", "4i", 0.1925, 0, 0.1993], ["O", "4i", 0.2216, 0, 0.7265], ["Se", "4i", 0.431, 0, 0.7735]], "relaxed_in": "r²SCAN", "starting_structure": "a calculated one from the Alexandria database"}, "ground_state": {"method": "r²SCAN", "program": "dft", "energy_above_hull_meV_per_atom": 190, "magnetic_order": "antiferromagnetic"}, "notes_on_the_results": {"notes": ["They are fitted to E = −Σ J e·e over pairs of unit vectors, so a positive J favours parallel spins. There are 16 couplings, out to 7.5 Å, which take in those of longer bonds. Of the couplings, 6 are too small to tell from none, and taken as none. The fit misses the energies by 0.48 meV per spin, where those energies span 59 meV per spin.", "All of one atom's couplings add up to: Cr +67.4 meV. In such a sum each counts as positive where it favours this order. In the model, parallel spins lie 33 meV per spin above this order, with the structure held.", "In the model this order is stable against every small turn, so no spiral, canting or other order lies lower.", "The remaining notes are on the crystal's structure and ground state.", "Without a U, the gap in r²SCAN of a compound with moments on an open d shell can be several times too narrow."]}, "run_times": {"this_property": ["r²SCAN single point, 17 runs (spin-polarised): from 9 s (12 atoms, 50 k-points) to 27 s (12 atoms, 54 k-points) on 4 vCPUs (AMD EPYC), summing to 4.6 min.", "r²SCAN single point, 14 runs (24 atoms, spin-polarised): from 9 s (24 k-points) to 16 s (40 k-points) on 16 vCPUs (AMD EPYC), summing to 2.8 min.", "UppASD, classical Heisenberg Monte Carlo temperature scan with the model's ground state and spin waves (2 spins and 20 couplings per cell, supercells of some thousands of spins): 15 s on 16 vCPUs (Intel Xeon).", "Together these used 67 vCPU-minutes."]}}